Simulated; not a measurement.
{"formula": "Sr2Cu5F14", "space_group": "C2/c", "property": "band gap", "method": {"name": "HSE06, without phonons or spin–orbit coupling", "program": "dft", "known_error": "In our tests on 44 magnetic insulators of 3d metals, HSE06 missed the measured gap, mostly an edge of absorption, by 0.7 eV on average, and was usually too wide."}, "notes": ["Excitations within a partly filled d shell can absorb light far below this gap.", "Coordinates of k are in the reciprocal axes of the conventional cell.", "The remaining notes are on the crystal's structure and ground state.", "r²SCAN can choose the wrong magnetic order, or give one to a crystal that really has none."], "structure": {"cell": {"a": 17.738, "b": 6.444, "c": 10.307, "beta": 118.35}, "sites": [["Sr", "8f", 0.1692, 0.1183, 0.1382], ["Cu", "4e", 0, 0.1382, 0.25], ["Cu", "8f", 0.0396, 0.3538, 0.642], ["Cu", "8f", 0.176, 0.3841, 0.4938], ["F", "8f", 0.0408, 0.3514, 0.1386], ["F", "8f", 0.044, 0.062, 0.6465], ["F", "8f", 0.0775, 0.351, 0.8976], ["F", "8f", 0.1101, 0.1363, 0.4109], ["F", "8f", 0.1488, 0.3444, 0.6506], ["F", "8f", 0.2207, 0.3673, 0.3598], ["F", "8f", 0.2467, 0.0895, 0.8883]], "relaxed_in": "r²SCAN", "starting_structure": "a calculated one from the Open Quantum Materials Database"}, "values": {"band_gap_eV": 4.46, "gap_type": "indirect", "valence_top_at": "zone-boundary point k = (0.5, 0.5, −0.5)", "conduction_bottom_at": "zone-boundary point k = (1, 0, −0.5)", "least_direct_gap_eV": 4.51, "least_direct_gap_at": "zone-boundary point k = (0.5, 0.5, −0.5)", "sizes_of_the_largest_moments_within_atomic_spheres_μB": {"Cu": 0.82}}, "ground_state": {"method": "r²SCAN", "program": "dft", "energy_above_hull_meV_per_atom": 22, "band_gap_eV": 1.21, "magnetic_order": "antiferromagnetic"}, "run_times": {"this_property": ["HSE06 single point with band energies (42 atoms, 16 k-points, bands at 4 k-points, spin-polarised): 2.5 min on 32 vCPUs (Intel Xeon)."]}}